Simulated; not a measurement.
{"formula": "C10H11N3O4", "space_group": "P-1", "property": "refractive index and optical absorption", "method": {"name": "r²SCAN+rVV10 by independent particles, moved to HSE06's gap, without excitons, local fields, phonons or spin–orbit coupling", "program": "dft", "known_error": "In our tests on three crystals of molecules or rare-gas atoms the refractive index was 6 to 9% too high, partly because their relaxed cells are denser than the measured ones."}, "notes": ["Local fields, which are strong in a molecule or a molecular ion, would lower the index most along its bonds, and can halve the birefringence, though they hardly changed a carbonate's.", "The onsets rest on HSE06's gap, which is too narrow in such crystals, and leave out excitons, which lower a real edge and so take back much of that error, or reverse it. In our two tests, that gap lay 0.3 and 0.4 eV above the measured edge of absorption.", "Coordinates of k are in the reciprocal axes of the conventional cell.", "The remaining notes are on the crystal's structure and ground state.", "In a crystal of molecules, the gap in r²SCAN+rVV10 was typically 35 to 45% narrower than by G₀W₀ in our tests."], "structure": {"cell": {"a": 4.796, "b": 8.549, "c": 12.202, "alpha": 86.45, "beta": 82.05, "gamma": 82.39}, "sites": [["C", "2i", 0.0542, 0.4734, 0.2525], ["C", "2i", 0.0557, 0.665, 0.5631], ["C", "2i", 0.066, 0.4313, 0.8415], ["C", "2i", 0.1221, 0.0064, 0.1451], ["C", "2i", 0.1317, 0.8936, 0.8343], ["C", "2i", 0.1668, 0.5465, 0.6481], ["C", "2i", 0.1981, 0.8957, 0.2269], ["C", "2i", 0.2054, 0.023, 0.6553], ["C", "2i", 0.2379, 0.7778, 0.9198], ["C", "2i", 0.2999, 0.9096, 0.7326], ["H", "2i", 0.1492, 0.358, 0.2219], ["H", "2i", 0.1708, 0.2748, 0.0149], ["H", "2i", 0.1442, 0.7518, 0.4153], ["H", "2i", 0.2314, 0.5276, 0.2748], ["H", "2i", 0.2469, 0.4354, 0.6084], ["H", "2i", 0.2583, 0.013, 0.0669], ["H", "2i", 0.342, 0.6063, 0.0835], ["H", "2i", 0.3266, 0.0402, 0.5745], ["H", "2i", 0.3546, 0.5891, 0.6717], ["H", "2i", 0.3926, 0.8146, 0.2139], ["H", "2i", 0.5, 0.8357, 0.7126], ["O", "2i", 0.1657, 0.2461, 0.4201], ["O", "2i", 0.2266, 0.6649, 0.4685], ["O", "2i", 0.3221, 0.4006, 0.8485], ["O", "2i", 0.4946, 0.7438, 0.926], ["N", "2i", 0.0377, 0.8811, 0.3247], ["N", "2i", 0.041, 0.7163, 0.9927], ["N", "2i", 0.1296, 0.6176, 0.0776]], "relaxed_in": "r²SCAN+rVV10", "starting_structure": "a measured one from the Crystallography Open Database"}, "values": {"refractive_index_at_long_wavelengths": 1.75, "electronic_permittivity": 3.05, "refractive_index_at_589_nm": 1.79, "refractive_index_at_589_nm_by_polarisation": {"at 39° from b": 1.53, "at 41° from a": 1.86, "at 41° from c": 1.96}, "birefringence_at_long_wavelengths": 0.372, "birefringence_at_589_nm": 0.429, "abbe_number": 21, "onset_of_direct_absorption_at_1_per_μm_eV": 3.98, "onset_above_band_gap_eV": 0.07, "onset_of_direct_absorption_at_10_per_μm_eV": 3.98, "direct_absorption_at_589_nm_per_μm": 0, "efficiency_of_an_ideal_solar_cell_0.5_μm_thick_by_direct_absorption_percent": 0.0}, "ground_state": {"method": "r²SCAN+rVV10", "program": "dft", "energy_above_hull_meV_per_atom": 210, "magnetic_order": "none"}, "notes_on_the_results": {"notes": ["Every transition is moved up by 0.91 eV, which makes the least direct gap 3.98 eV, as in HSE06. The band gap in HSE06 is 3.91 eV, and without phonons nothing is absorbed between the two.", "The transition across r²SCAN+rVV10's least direct gap, at the zone-boundary point k = (0.5, 0, 0), is weak: its Kane energy 2|p|²/m is 0.74 eV, as a mean over polarisations. The first transition at that point whose mean Kane energy is 1 eV or more lies 0.80 eV higher. But absorption is strong just above that gap, so the transition across the least direct gap doesn't describe the edge.", "Some polarisation reaches 1 per μm at 3.98 eV, and each has done so by 4.08 eV. But they don't all reach it at once until 4.35 eV.", "Up to 11 eV, the mean ε₂, smoothed by 0.1 eV, has 6 peaks, of which the lowest in energy and the most prominent are 1.3 at 4.9 eV, 5.8 at 6.1 eV, 1.4 at 7.3 eV and 1.7 at 8.2 eV.", "The remaining notes are on the crystal's structure and ground state.", "Its volume ends 6% smaller than in the measured structure from which it began. The calculation leaves out thermal and zero-point expansion."]}, "run_times": {"this_property": ["HSE06 single point with band energies (56 atoms, 20 k-points, bands at 7 k-points): 30 s on 32 vCPUs (Intel Xeon).", "r²SCAN+rVV10 single point with independent-particle optics (56 atoms, 36 k-points, 216 bands, k·p interpolation between the k-points): 34 s on 16 vCPUs (AMD EPYC).", "r²SCAN+rVV10 single point with independent-particle optics (56 atoms, 36 k-points, 1 k-point for the optics, 76 empty bands): 35 s on 16 vCPUs (AMD EPYC).", "Together these used 34 vCPU-minutes."]}}